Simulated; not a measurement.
{"title": "Electromigration barriers: the Si adatom on reconstructed PdSi(100)", "crystal": {"formula": "PdSi", "structure": "MnP type", "space group": "Pnma (62)", "r²SCAN conventional cell's edges in Å, and its angles": [5.583, 3.45, 6.13, 90.0, 90.0, 90.0]}, "face": "A bare cut that is reconstructed in two of its own cells, with periods of 7.0 and 6.9 Å, at 61° and 0° to [010]. That is the lowest such form that was found, 0.11 J/m² under the relaxed ideal cut in r²SCAN, without spin. The learned potentials PET-MAD and PET-OMat, and our earlier runs of defects on this face, proposed such forms, and DFT relaxed the likely ones. A wider reconstruction, or another cut or composition, may be lower still. It has Si outermost. The face was chosen before that search, among relaxed ideal cuts. Of this plane's 3 cuts this was the lowest in r²SCAN, at the exact composition. Those cuts are all between whole layers. A face with only part of its top layer wasn't among them, and can be lower.", "method": "Plane-wave PAW DFT, in a periodic slab of 90 atoms, 10.0 Å thick, with its lowest layers held, about 15 Å of vacuum and a dipole correction, at the perfect crystal's lattice at 0 K, with no spin–orbit coupling or zero-point energy. The learned potential PET-MAD proposed the starting structures, and gives none of the values. Structures and vibrations are r²SCAN's, without spin, with 0.25 eV of Gaussian smearing and k-points about 0.26 Å⁻¹ apart. Energies are single points on an interpolated mesh that is twice as fine, extrapolated from 0.15 eV of smearing to none, each with a search for lower electronic and magnetic states at 0.26 Å⁻¹. PBEsol and RPBE take those structures, scaled to their own volumes of the crystal. The smooth cutoff's middle is 390 eV in r²SCAN and 360 eV in the others. The vibrations of form 2, form 3, the saddle of hop 2 and the saddle of hop 4 were run separately, in 17 minutes on an H100, and aren't among its listed runs.", "lab_check": "This method missed its lab check. The main method differed from 11 measured barriers of a metal's own adatom, on faces of Al, Cu, Ir, Rh and W, by 22% on average (9 too high), and gave no value for 1 more. Our limit for passing is 20%. Vacancies, formation energies and compounds' faces are unchecked.", "our_tests": "In r²SCAN, on pure metals, larger slabs moved 47 defects' easiest barriers on average by 5% of their mean size (0.29 eV at most, and 8 by over 10%), their formation energies by 10% (0.22 eV, and 22), and 39 activation energies by 4% (0.28 eV, and 7). Denser k-points moved barriers and activation energies by under 1% on average, and δD's prefactor by up to twofold. Compounds' faces weren't tested so. A search can miss a lower form or route. ", "about": "As this defect travels it carries 1 Si atom with it. A migration barrier is the highest saddle of the lowest route found on which the defect advances without end, over the lowest form that has the same atoms, which needn't lie on that route. How much it carries depends on its number too, so the activation energy adds its formation energy, with atoms taken from or given to the bulk. That is an effective energy at 300 °C, with the chemical potentials that the bulk's single defects set at the exact composition. δD is its number per area in equilibrium, with its vibrations' entropy, times its diffusion coefficient and an atom's volume, on a terrace with no steps or thermal expansion. Neither δD nor the activation energy is given where it forms for under 0.15 eV in this slab, since a face with so cheap a defect wouldn't stay in this form. Rates are from classical harmonic transition-state theory, with the forms in equilibrium with each other, and are poor for barriers under about 0.15 eV. All methods use r²SCAN's vibrations of all the free atoms, in which any mode under 0.7 THz counts as that, but for a saddle's unstable one. Diffusion is that of a walk on the listed hops. A hop with no prefactor of its own takes that of r²SCAN's limiting one, and a form with no vibrations of its own takes the entropy of r²SCAN's lowest. The walk's count of parallel paths can be threefold off. The temperatures stand for a working chip, an accelerated test and the hottest step in making its wiring, at zero pressure. The current's force isn't calculated here. Lengths are in Å, volumes in Å³, charges in e and moments in μB. Bader charges are rough, and are left out where the program found their basins unstable.", "search": {"about": "The potential tried the extra atom's hops, alone and in exchange with a neighbour. The defect could have at most two further misplaced atoms or empty sites, within about 5 Å, and no deeper than 1.6 Å, not counting any rise of the reconstruction. That width left out its displaced neighbours. It sought no saddle over 7 eV. r²SCAN screened the likely hops by single points, and refined the lowest routes by climbing-image elastic bands.", "on the potential": {"forms": 13, "elastic bands": 187}, "in r²SCAN": {"single points": 28, "relaxations": 4, "elastic bands": 6}}, "supercell": [[10.3501, 6.1305, 0.0], [-10.3501, 6.1305, 0.0], [0.0, 0.0, 24.0]], "top layers of the clean face, in r²SCAN": {"Si": {"mean Bader charge": 0.28}}, "forms, with energies over each method's lowest": [{"form": 1, "energy, eV": {"r²SCAN": 0.0, "PBEsol": 0.0, "RPBE": 0.0}, "in r²SCAN": {"parts": [{"part": "Si adatom", "height over the top": -0.89, "straight beneath": "Si, 5.4 down", "neighbours": {"Pd": "2 at 2.39, 1 at 2.42", "Si": "2 at 2.61"}, "Bader charge": 0.62}], "structure": {"elements, in order": "Si18Pd24Si25Pd24", "positions": [[0.8625, 5.6875, 7.4988], [4.3126, 5.6875, 7.4988], [2.5875, 2.6223, 8.3258], [-4.3125, 8.7528, 8.3258], [0.8625, 3.5083, 10.2904], [4.3126, 3.5083, 10.2904], [-6.0376, 5.6875, 7.4988], [-2.5875, 5.6875, 7.4988], [-4.3126, 2.6223, 8.3258], [-0.8625, 2.6223, 8.3258], [4.3126, 9.6388, 10.2904], [-2.5875, 3.5083, 10.2904], [7.7626, 5.6875, 7.4988], [-9.4876, 5.6875, 7.4988], [-0.8625, 8.7528, 8.3258], [2.5876, 8.7528, 8.3258], [-2.5875, 9.6388, 10.2904], [0.8625, 9.6388, 10.2904], [2.5875, 4.2367, 6.5], [6.0376, 4.2367, 6.5], [0.8625, 1.8939, 6.5331], [-6.0376, 8.0244, 6.5331], [2.5875, 4.9591, 9.2916], [6.0376, 4.9591, 9.2916], [0.8625, 1.1714, 9.3247], [-6.0376, 7.3019, 9.3247], [-4.3126, 4.2367, 6.5], [-0.8625, 4.2367, 6.5], [4.3126, 8.0244, 6.5331], [-2.5875, 1.8939, 6.5331], [-4.3126, 4.9591, 9.2916], [-0.8625, 4.9591, 9.2916], [4.3126, 7.3019, 9.3247], [7.7626, 7.3019, 9.3247], [-0.8625, 10.3672, 6.5], [2.5876, 10.3672, 6.5], [-2.5875, 8.0244, 6.5331], [0.8625, 8.0244, 6.5331], [-0.8625, 11.0896, 9.2916], [-7.7626, 4.9591, 9.2916], [-2.5875, 7.3019, 9.3247], [0.8625, 7.3019, 9.3247], [-7.7779, 6.5636, 11.1529], [-4.2974, 6.5582, 11.1553], [0.8748, 5.6911, 13.0763], [4.3274, 5.6828, 13.171], [2.659, 2.705, 14.0175], [-4.329, 8.8301, 14.0443], [0.9689, 3.3998, 15.9548], [0.9634, 5.6562, 16.5478], [6.0256, 6.5563, 11.1512], [9.4994, 6.5563, 11.1516], [-6.0505, 5.6908, 13.0767], [-2.5878, 5.6826, 13.1453], [-4.3884, 2.6356, 14.0088], [-0.7871, 2.6358, 14.0094], [4.2055, 9.5311, 15.9533], [-6.1394, 5.6563, 16.5482], [-0.8783, 6.5581, 11.1554], [2.6022, 6.5637, 11.1528], [7.7622, 5.6806, 13.0919], [-9.5031, 5.6831, 13.1704], [-0.8472, 8.8301, 14.0444], [2.5153, 8.8352, 14.0167], [-2.5877, 9.5349, 15.9184], [7.7627, 5.6299, 16.5492], [-2.5879, 3.5821, 15.6494], [2.6214, 4.2148, 12.0252], [6.0202, 4.2123, 12.0378], [0.8531, 1.8849, 12.1037], [-6.0368, 8.0045, 12.0923], [2.5266, 5.0099, 14.7095], [6.1326, 5.0199, 14.7291], [0.9455, 1.2671, 14.8688], [-6.026, 7.3397, 14.8191], [-4.2981, 4.2208, 12.0644], [-0.8775, 4.221, 12.0647], [4.3219, 8.015, 12.1033], [-2.588, 1.8583, 12.1067], [-4.3626, 4.9677, 14.8338], [-0.8131, 4.9681, 14.8345], [4.2286, 7.3981, 14.8683], [7.7623, 7.4148, 14.8984], [-0.846, 10.3426, 12.0376], [2.5536, 10.3451, 12.025], [-2.588, 8.0137, 12.1123], [0.8611, 8.0048, 12.0921], [-0.9583, 11.1505, 14.7285], [-7.703, 5.0097, 14.7092], [-2.5883, 7.3862, 14.8533], [0.8501, 7.3403, 14.8191]]}}}, {"form": 2, "energy, eV": {"r²SCAN": 0.16, "PBEsol": 0.27, "RPBE": 0.13}, "in r²SCAN": {"parts": [{"part": "Si adatom", "height over the top": 0.19, "straight beneath": "Si, 5.6 down", "neighbours": {"Si": "1 at 2.38", "Pd": "1 at 2.40, 1 at 2.42, 1 at 3.00"}}], "its vibrations' entropy over form 1's, in k": 0.8, "its share of these defects at 300 °C": 0.13}}, {"form": 3, "energy, eV": {"PBEsol": 0.34, "RPBE": 0.18}, "in r²SCAN": {"parts": [{"part": "Si adatom", "height over the top": -0.29, "straight beneath": "no atom", "neighbours": {"Si": "1 at 2.36, 1 at 2.45", "Pd": "1 at 2.47, 1 at 2.58"}}], "its vibrations' entropy over form 1's, in k": 1.3, "its share of these defects at 300 °C": 0.06}}, {"form": 4, "energy, eV": {"r²SCAN": 0.46, "PBEsol": 0.5, "RPBE": 0.44}, "in r²SCAN": {"parts": [{"part": "Si adatom", "height over the top": -0.55, "straight beneath": "no atom", "neighbours": {"Pd": "2 at 2.30, 1 at 2.45", "Si": "1 at 2.91"}}]}}], "hops, with energies likewise": [{"hop": 1, "from form": 3, "to form": 1, "moves": ["Si goes 1.53 Å"], "saddle, eV": {"r²SCAN": 0.28, "PBEsol": 0.34, "RPBE": 0.24}}, {"hop": 2, "from form": 2, "to form": 2, "moves": ["Si goes 2.72 Å"], "saddle, eV": {"r²SCAN": 0.44, "PBEsol": 0.46, "RPBE": 0.38}, "r²SCAN Vineyard prefactor from form 1, THz": 10.0}, {"hop": 3, "from form": 2, "to form": 3, "moves": ["Si goes 2.91 Å"], "saddle, eV": {"r²SCAN": 0.46, "PBEsol": 0.52, "RPBE": 0.37}, "r²SCAN Vineyard prefactor from form 1, THz": 11.0}, {"hop": 4, "from form": 2, "to form": 4, "moves": ["Si goes 1.97 Å"], "saddle, eV": {"r²SCAN": 0.5, "PBEsol": 0.54, "RPBE": 0.46}, "r²SCAN Vineyard prefactor from form 1, THz": 4.1, "note": "To within 0.15 Å, its saddle is also that of this hop in another orientation, and they share its rate in the diffusion."}, {"hop": 5, "from form": 1, "to form": 4, "moves": ["Si goes 1.55 Å"], "saddle, eV": {"r²SCAN": 0.55, "PBEsol": 0.57, "RPBE": 0.51}, "r²SCAN Vineyard prefactor from form 1, THz": 5.6}], "directions": {"along [010]": {"the hops in one period of r²SCAN's route, each in some orientation and sense": [3, 1, 1, 3, 2], "limiting hop": {"r²SCAN": 3, "PBEsol": 3, "RPBE": 2}, "migration barrier, eV": {"r²SCAN": 0.46, "PBEsol": 0.52, "RPBE": 0.38, "spread": "0.15 eV, or 33% of their mean size"}, "rates": {"r²SCAN unstable mode, i THz": 2.4, "r²SCAN Vineyard prefactor from form 1, in the fixed cell, THz": 11.0, "prefactor in a method with another limiting hop or lowest form, from r²SCAN's vibrations of those, as used, THz": {"RPBE": 10.0}, "log10 of the passages over one such saddle each way, per second, over the number of defects in the lowest form": {"100 °C": {"r²SCAN": 6.9, "PBEsol": 6.0, "RPBE": 7.9, "spread": 1.9}, "300 °C": {"r²SCAN": 9.0, "PBEsol": 8.4, "RPBE": 9.7, "spread": 1.3}, "400 °C": {"r²SCAN": 9.6, "PBEsol": 9.1, "RPBE": 10.2, "spread": 1.1}}}, "log10 of the defect's own diffusion coefficient at 300 °C, in cm²/s": {"r²SCAN": -5.8, "PBEsol": -6.3, "RPBE": -5.2}, "limiting saddle, in r²SCAN": {"moving atoms": [{"element": "Si", "off the straight line": 0.1, "neighbours": {"Si": "1 at 2.40, 1 at 2.55, 1 at 3.03", "Pd": "1 at 2.40, 1 at 2.51"}, "Bader charge": 0.37}], "structure": {"elements, in order": "Si18Pd24Si25Pd24", "positions": [[0.8625, 5.6875, 7.4988], [4.3126, 5.6875, 7.4988], [2.5875, 2.6223, 8.3258], [-4.3125, 8.7528, 8.3258], [0.8625, 3.5083, 10.2904], [4.3126, 3.5083, 10.2904], [-6.0376, 5.6875, 7.4988], [-2.5875, 5.6875, 7.4988], [-4.3126, 2.6223, 8.3258], [-0.8625, 2.6223, 8.3258], [4.3126, 9.6388, 10.2904], [-2.5875, 3.5083, 10.2904], [7.7626, 5.6875, 7.4988], [-9.4876, 5.6875, 7.4988], [-0.8625, 8.7528, 8.3258], [2.5876, 8.7528, 8.3258], [-2.5875, 9.6388, 10.2904], [0.8625, 9.6388, 10.2904], [2.5875, 4.2367, 6.5], [6.0376, 4.2367, 6.5], [0.8625, 1.8939, 6.5331], [-6.0376, 8.0244, 6.5331], [2.5875, 4.9591, 9.2916], [6.0376, 4.9591, 9.2916], [0.8625, 1.1714, 9.3247], [-6.0376, 7.3019, 9.3247], [-4.3126, 4.2367, 6.5], [-0.8625, 4.2367, 6.5], [4.3126, 8.0244, 6.5331], [-2.5875, 1.8939, 6.5331], [-4.3126, 4.9591, 9.2916], [-0.8625, 4.9591, 9.2916], [4.3126, 7.3019, 9.3247], [7.7626, 7.3019, 9.3247], [-0.8625, 10.3672, 6.5], [2.5876, 10.3672, 6.5], [-2.5875, 8.0244, 6.5331], [0.8625, 8.0244, 6.5331], [-0.8625, 11.0896, 9.2916], [-7.7626, 4.9591, 9.2916], [-2.5875, 7.3019, 9.3247], [0.8625, 7.3019, 9.3247], [-7.7927, 6.5529, 11.15], [-4.32, 6.5628, 11.1529], [0.8665, 5.6779, 13.1073], [4.3264, 5.6678, 13.1897], [2.5987, 2.6922, 14.0505], [-4.3695, 8.8154, 13.9881], [0.8138, 3.4249, 15.9027], [0.9799, 5.6145, 16.6476], [6.0313, 6.5623, 11.154], [9.5079, 6.567, 11.1534], [-6.041, 5.6844, 13.0997], [-2.5921, 5.6696, 13.1613], [-4.2661, 2.7036, 14.0271], [-0.8889, 2.7326, 14.0441], [4.3286, 9.5583, 15.9081], [-6.0544, 5.6506, 16.5423], [-0.8876, 6.5609, 11.152], [2.616, 6.5636, 11.1435], [7.7699, 5.7005, 13.0906], [-9.4911, 5.6701, 13.1763], [-0.8467, 8.7941, 13.9399], [2.6387, 8.8244, 14.0196], [-2.5585, 9.6124, 15.9143], [7.7707, 5.7353, 16.5886], [-0.7974, 8.0567, 16.3847], [2.6087, 4.2297, 12.0509], [6.017, 4.2155, 12.0483], [0.8702, 1.8846, 12.1078], [-6.076, 8.0057, 12.0983], [2.4956, 5.0113, 14.7457], [6.1509, 4.9858, 14.7519], [0.8359, 1.2748, 14.8512], [-6.0412, 7.3697, 14.8387], [-4.2929, 4.2164, 12.0362], [-0.8685, 4.2263, 12.0599], [4.3236, 8.01, 12.1064], [-2.5807, 1.8789, 12.0973], [-4.3843, 5.0105, 14.7322], [-0.8016, 5.0676, 14.7831], [4.3728, 7.3974, 14.8641], [7.7769, 7.3787, 14.8336], [-0.845, 10.3506, 12.0357], [2.5703, 10.3418, 12.0342], [-2.6118, 8.0119, 12.0966], [0.8659, 7.9877, 12.0955], [-0.958, 11.1236, 14.7396], [-7.6896, 5.0013, 14.7324], [-2.6748, 7.3568, 14.865], [0.9313, 7.3892, 14.8541]]}}}, "across [010]": {"the hops in one period of r²SCAN's route, each in some orientation and sense": [5, 4, 3, 1], "limiting hop": {"r²SCAN": 5, "PBEsol": 5, "RPBE": 5}, "migration barrier, eV": {"r²SCAN": 0.55, "PBEsol": 0.57, "RPBE": 0.51, "spread": "0.05 eV, or 10% of their mean size"}, "rates": {"r²SCAN unstable mode, i THz": 3.6, "r²SCAN Vineyard prefactor from form 1, in the fixed cell, THz": 5.6, "log10 of the passages over one such saddle each way, per second, over the number of defects in the lowest form": {"100 °C": {"r²SCAN": 5.4, "PBEsol": 5.1, "RPBE": 5.8, "spread": 0.7}, "300 °C": {"r²SCAN": 7.9, "PBEsol": 7.8, "RPBE": 8.3, "spread": 0.5}, "400 °C": {"r²SCAN": 8.7, "PBEsol": 8.5, "RPBE": 8.9, "spread": 0.4}}}, "log10 of the defect's own diffusion coefficient at 300 °C, in cm²/s": {"r²SCAN": -6.8, "PBEsol": -6.9, "RPBE": -6.5}, "limiting saddle, in r²SCAN": {"moving atoms": [{"element": "Si", "off the straight line": 0.1, "neighbours": {"Pd": "2 at 2.28, 1 at 2.84", "Si": "1 at 2.86, 2 at 3.08"}, "Bader charge": 0.78}], "structure": {"elements, in order": "Si18Pd24Si25Pd24", "positions": [[0.8625, 5.6875, 7.4988], [4.3126, 5.6875, 7.4988], [2.5875, 2.6223, 8.3258], [-4.3125, 8.7528, 8.3258], [0.8625, 3.5083, 10.2904], [4.3126, 3.5083, 10.2904], [-6.0376, 5.6875, 7.4988], [-2.5875, 5.6875, 7.4988], [-4.3126, 2.6223, 8.3258], [-0.8625, 2.6223, 8.3258], [4.3126, 9.6388, 10.2904], [-2.5875, 3.5083, 10.2904], [7.7626, 5.6875, 7.4988], [-9.4876, 5.6875, 7.4988], [-0.8625, 8.7528, 8.3258], [2.5876, 8.7528, 8.3258], [-2.5875, 9.6388, 10.2904], [0.8625, 9.6388, 10.2904], [2.5875, 4.2367, 6.5], [6.0376, 4.2367, 6.5], [0.8625, 1.8939, 6.5331], [-6.0376, 8.0244, 6.5331], [2.5875, 4.9591, 9.2916], [6.0376, 4.9591, 9.2916], [0.8625, 1.1714, 9.3247], [-6.0376, 7.3019, 9.3247], [-4.3126, 4.2367, 6.5], [-0.8625, 4.2367, 6.5], [4.3126, 8.0244, 6.5331], [-2.5875, 1.8939, 6.5331], [-4.3126, 4.9591, 9.2916], [-0.8625, 4.9591, 9.2916], [4.3126, 7.3019, 9.3247], [7.7626, 7.3019, 9.3247], [-0.8625, 10.3672, 6.5], [2.5876, 10.3672, 6.5], [-2.5875, 8.0244, 6.5331], [0.8625, 8.0244, 6.5331], [-0.8625, 11.0896, 9.2916], [-7.7626, 4.9591, 9.2916], [-2.5875, 7.3019, 9.3247], [0.8625, 7.3019, 9.3247], [-7.7986, 6.5744, 11.1391], [-4.2988, 6.563, 11.1472], [0.9291, 5.7236, 12.9994], [4.3492, 5.6794, 13.1681], [2.6113, 2.6946, 13.993], [-4.3182, 8.7604, 14.0398], [1.0901, 3.3507, 16.0188], [1.1639, 5.6336, 16.5977], [6.0398, 6.5536, 11.1559], [9.4853, 6.5536, 11.1559], [-6.1042, 5.7236, 12.9994], [-2.5876, 5.6538, 13.1296], [-4.3186, 2.6449, 14.0544], [-0.8565, 2.6449, 14.0544], [4.085, 9.4812, 16.0188], [-6.339, 5.6336, 16.5976], [-0.8763, 6.563, 11.1472], [2.6235, 6.5744, 11.1391], [7.7626, 5.6702, 13.1147], [-9.5243, 5.6794, 13.1681], [-0.8568, 8.7605, 14.0398], [2.5637, 8.8252, 13.993], [-2.5875, 9.4738, 15.9182], [7.7626, 5.5805, 16.5334], [-2.5875, 4.5349, 15.7572], [2.6413, 4.2128, 12.0039], [6.0253, 4.2033, 12.038], [0.8338, 1.8882, 12.1108], [-6.0377, 8.0127, 12.0942], [2.5278, 5.0038, 14.6659], [6.1217, 4.9527, 14.7329], [0.8999, 1.2527, 14.873], [-6.0892, 7.3509, 14.8228], [-4.2917, 4.2257, 12.0856], [-0.8834, 4.2257, 12.0856], [4.3413, 8.0187, 12.1108], [-2.5876, 1.8753, 12.1202], [-4.6237, 4.952, 14.8288], [-0.5513, 4.9521, 14.8288], [4.2751, 7.3832, 14.8729], [7.7626, 7.3518, 14.8627], [-0.8503, 10.3338, 12.038], [2.5337, 10.3434, 12.0039], [-2.5875, 8.0036, 12.1435], [0.8626, 8.0127, 12.0942], [-0.9466, 11.0832, 14.7329], [-7.7028, 5.0038, 14.6659], [-2.5875, 7.2462, 14.896], [0.9141, 7.3509, 14.8228]]}}}}, "for reference, copper's adatom on (111), calculated alike": {"migration barrier, eV": {"r²SCAN": 0.05, "PBEsol": 0.05, "RPBE": 0.05}, "activation energy, with its formation, eV": {"r²SCAN": 0.94, "PBEsol": 0.99, "RPBE": 0.75}}, "doubts": ["Some of these results are doubtful; see the notes after them."], "notes_on_the_results": {"doubts": ["In r²SCAN the Pd vacancy on (100) forms for under 0.15 eV, so in equilibrium this face wouldn't stay in this form.", "In r²SCAN the Si adatom on (100) forms for under 0.15 eV, so in equilibrium this face wouldn't stay in this form."]}, "run_times": ["r²SCAN relaxation of the crystal, and its stresses in each functional, in the DFT code (8 atoms): 150 s on 16 vCPUs (AMD EPYC).", "r²SCAN relaxation of the clean face in the DFT code (30 atoms): 11 s on 16 vCPUs (AMD EPYC).", "r²SCAN relaxation, 5 runs (90 to 91 atoms): 9 to 18 s each on one H100.", "r²SCAN single point, with a search for lower electronic states, in the DFT code, 10 runs (90 to 91 atoms): 23 to 29 s each on one H100.", "PBEsol single point, with a search for lower electronic states, in the DFT code, 10 runs (90 to 91 atoms): 16 to 23 s each on one H100.", "RPBE single point, with a search for lower electronic states, in the DFT code, 10 runs (90 to 91 atoms): 15 to 23 s each on one H100.", "r²SCAN vibrations in the DFT code (90 atoms): 61 s on one H100.", "search for forms and paths on a learned potential (91 atoms): 1,093 s on 16 vCPUs (Intel Xeon).", "r²SCAN single points on proposed structures in the DFT code, 6 runs (91 atoms): 13 to 19 s each on one H100.", "r²SCAN climbing-image elastic band in the DFT code, 6 runs (91 atoms): 20 to 34 s each on one H100.", "r²SCAN vibrations, for some of the atoms, in the DFT code, 8 runs (91 atoms): 69 to 87 s each on one H100.", "search for forms and paths on a learned potential (91 atoms): 660 s on 32 vCPUs (Intel Xeon)."]}